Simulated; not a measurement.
{"material": "amorphous Ti₀.₆Zr₀.₄O₂ on 4H-SiC", "family": "amorphous insulators on GaN and silicon carbide", "design": {"channel": "4H-SiC", "host": "Ti", "guest": "Zr", "share": 0.4, "nitrogen": 0}, "what": "one cell of amorphous Ti₀.₆Zr₀.₄O₂", "formula": "Ti21Zr14O70", "method": "Quenched from the melt with the learned potential PET-MAD, which also gave the vibrations, and relaxed with its cell in r²SCAN (our DFT code). The gap with vibrations is from one snapshot, so its difference from the gap at rest is noisy. A gap is at Γ. It passes over one filled level for every 20 anions, and up to as many empty ones that are spread over fewer than ten atoms. The optical permittivity is from r²SCAN in VASP.", "check_against_measurements": {"summary": "Barriers for holes were compared with 18 photoemission values from three groups, mostly of simple oxides on GaN. A change of insulator within one group's values was 0.63 eV off, against 1.03 eV for predicting no change, but among the metal oxides alone it was hardly better than predicting no change. Barriers for electrons failed the same check (1.6 eV off, no better than no change), and oxynitrides, the interface's own dipole and the other properties are unchecked.", "properties": {"barrier for holes": {"bar": "missed, with an error in a change of 0.63 eV, where 0.5 was allowed and predicting no change gives 1.03", "least_change_taken_as_resolved": "0.65 eV"}}, "failed": {"barrier for electrons": "an error in a change of 1.63 eV, against a bar of 0.50 and 1.60 for predicting no change"}}, "known_limit": "Against 12 measured cases on GaN and SiC, ten of this method's conduction edges were within about 0.8 eV, as often high as low. MgO's was about 3 eV too low, and that of an oxide of Al and Ti 1.5 eV too high. So a change in the barrier for electrons between insulators was no better than predicting none.", "caveats": ["By our own rule, a cell is partly crystallised if its cations' strongest Bragg peak is over half a perfect crystal's. Glassy ones have 0.15 to 0.4 of it, and some lie between.", "The hybrid's gaps of these glasses can miss those of real films by about 2 eV either way. Silica's is 9.9 eV against a measured 8.9 (Afanas'ev and Stesmans, 2000), and MgO's barriers on GaN are 2.3 eV for holes and 0.1 for electrons, against a measured 1.2 and 2.8 (Supardan and colleagues, 2019)."], "quench_ps": 13.8, "partly_crystallised": false, "density_g_cm3": 3.818, "optical_permittivity_zz": 4.374, "gap_ev": {"r2scan": 3.644, "hse06": 4.759, "dielectric_dependent_pbe0": 5.317, "dielectric_dependent_pbe0_with_vibrations": 4.973}, "cations": {"Ti": {"anions_around": 5.095, "median_bond_angstrom": 1.894}, "Zr": {"anions_around": 6.286, "median_bond_angstrom": 2.112}}, "largest_force_left_ev_angstrom": 0.036, "structure_from_learned_potential": {"lattice_angstrom": [[11.4, 0.0, 0.0], [0.0, 11.4, 0.0], [0.0, 0.0, 11.4]], "sites_fractional": [["Ti", 0.4994, 0.7499, 0.4444], ["O", 0.7329, 0.8922, 0.6844], ["O", 0.7443, 0.1253, 0.0449], ["Ti", 0.4098, 0.2006, 0.3857], ["O", 0.152, 0.9784, 0.185], ["O", 0.8695, 0.3535, 0.2358], ["O", 0.8913, 0.294, 0.7328], ["O", 0.0055, 0.8679, 0.6312], ["O", 0.6186, 0.8551, 0.4808], ["O", 0.0607, 0.2294, 0.1383], ["O", 0.5358, 0.4857, 0.7713], ["O", 0.925, 0.2904, 0.4719], ["O", 0.3295, 0.06, 0.3216], ["O", 0.182, 0.4113, 0.4806], ["Zr", 0.5555, 0.6442, 0.8824], ["Ti", 0.8844, 0.9132, 0.7307], ["Zr", 0.5454, 0.4924, 0.3232], ["O", 0.5227, 0.8342, 0.8241], ["Ti", 0.7969, 0.3119, 0.3684], ["Zr", 0.6929, 0.0081, 0.4109], ["O", 0.0536, 0.1463, 0.584], ["Ti", 0.4329, 0.8982, 0.9603], ["Ti", 0.1961, 0.7041, 0.9712], ["O", 0.4821, 0.2109, 0.2389], ["O", 0.8825, 0.0743, 0.735], ["O", 0.8316, 0.3214, 0.0011], ["O", 0.2295, 0.1691, 0.7522], ["Zr", 0.6348, 0.5013, 0.6189], ["O", 0.3106, 0.6766, 0.1348], ["O", 0.156, 0.8887, 0.4046], ["O", 0.4679, 0.1145, 0.6925], ["O", 0.5357, 0.1281, 0.4669], ["Ti", 0.3242, 0.4695, 0.4908], ["Ti", 0.3094, 0.0921, 0.6492], ["O", 0.2555, 0.944, 0.631], ["Zr", 0.2482, 0.5251, 0.2017], ["O", 0.0685, 0.1244, 0.3394], ["O", 0.9731, 0.4735, 0.8935], ["O", 0.0991, 0.5763, 0.275], ["Zr", 0.3971, 0.3053, 0.0975], ["Ti", 0.5865, 0.8184, 0.6746], ["O", 0.3035, 0.8154, 0.9348], ["Ti", 0.9058, 0.1846, 0.609], ["Ti", 0.9261, 0.4557, 0.7442], ["Zr", 0.0026, 0.9482, 0.0172], ["Zr", 0.6076, 0.1045, 0.1477], ["O", 0.7497, 0.1446, 0.5447], ["Ti", 0.1775, 0.5844, 0.6983], ["O", 0.4359, 0.3618, 0.4316], ["O", 0.2427, 0.396, 0.0732], ["Zr", 0.8211, 0.1881, 0.8791], ["Zr", 0.8862, 0.1932, 0.1391], ["Ti", 0.1224, 0.4175, 0.9515], ["Ti", 0.15, 0.8469, 0.564], ["O", 0.8589, 0.9687, 0.4176], ["O", 0.4208, 0.4482, 0.1984], ["O", 0.9061, 0.8816, 0.8834], ["O", 0.7953, 0.5138, 0.6785], ["O", 0.6537, 0.4458, 0.1966], ["O", 0.5492, 0.0188, 0.0007], ["O", 0.3883, 0.8122, 0.3407], ["O", 0.5886, 0.328, 0.6228], ["O", 0.9761, 0.7893, 0.2525], ["O", 0.0777, 0.782, 0.045], ["O", 0.5215, 0.7544, 0.0331], ["O", 0.2109, 0.4608, 0.8272], ["O", 0.3912, 0.3016, 0.8889], ["O", 0.5455, 0.5881, 0.4905], ["Zr", 0.9992, 0.9473, 0.3181], ["O", 0.1188, 0.2653, 0.9214], ["O", 0.3381, 0.5665, 0.3703], ["O", 0.2875, 0.1619, 0.0736], ["O", 0.9223, 0.0147, 0.1681], ["O", 0.6231, 0.9715, 0.2591], ["O", 0.2878, 0.181, 0.5137], ["O", 0.9437, 0.1142, 0.9681], ["O", 0.1388, 0.0078, 0.9298], ["O", 0.5479, 0.6691, 0.2792], ["O", 0.6821, 0.5654, 0.9617], ["O", 0.6617, 0.1647, 0.7894], ["O", 0.6918, 0.4173, 0.4299], ["O", 0.7464, 0.1715, 0.2883], ["O", 0.2488, 0.2686, 0.2999], ["Ti", 0.1767, 0.1544, 0.2053], ["Ti", 0.0174, 0.6613, 0.1684], ["O", 0.8819, 0.5937, 0.1333], ["O", 0.1279, 0.5703, 0.0523], ["O", 0.5494, 0.2462, 0.0275], ["O", 0.147, 0.6802, 0.822], ["Ti", 0.6047, 0.1795, 0.6205], ["O", 0.63, 0.6725, 0.7098], ["Ti", 0.2823, 0.9249, 0.2752], ["Ti", 0.4472, 0.752, 0.1762], ["Zr", 0.121, 0.2466, 0.453], ["Ti", 0.3811, 0.4488, 0.8145], ["O", 0.1914, 0.695, 0.5827], ["O", 0.3306, 0.5081, 0.6549], ["O", 0.3939, 0.5691, 0.9168], ["O", 0.4483, 0.7783, 0.5898], ["Ti", 0.2197, 0.1369, 0.9136], ["O", 0.3869, 0.9026, 0.1379], ["O", 0.3673, 0.037, 0.8842], ["Zr", 0.5068, 0.1505, 0.8813], ["Zr", 0.774, 0.4736, 0.0792], ["O", 0.0443, 0.5091, 0.657]]}, "structure_after_r2scan": {"lattice_angstrom": [[11.446, 0.145, -0.161], [0.145, 11.616, -0.001], [-0.161, -0.001, 11.134]], "sites_fractional": [["Ti", 0.4863, 0.7343, 0.455], ["O", 0.7318, 0.9017, 0.6634], ["O", 0.7482, 0.1231, 0.0372], ["Ti", 0.4088, 0.191, 0.3911], ["O", 0.1526, 0.9782, 0.1818], ["O", 0.8948, 0.3744, 0.2225], ["O", 0.8747, 0.2947, 0.7296], ["O", 0.0108, 0.8712, 0.6349], ["O", 0.6142, 0.8253, 0.484], ["O", 0.0689, 0.2319, 0.1482], ["O", 0.5277, 0.4895, 0.7711], ["O", 0.9106, 0.2913, 0.461], ["O", 0.3283, 0.0506, 0.3274], ["O", 0.1779, 0.4065, 0.4493], ["Zr", 0.5494, 0.6457, 0.8852], ["Ti", 0.8846, 0.9193, 0.7273], ["Zr", 0.5451, 0.491, 0.3309], ["O", 0.532, 0.8402, 0.8279], ["Ti", 0.7899, 0.3466, 0.3371], ["Zr", 0.6949, 0.979, 0.4478], ["O", 0.0424, 0.1601, 0.5904], ["Ti", 0.4352, 0.902, 0.9613], ["Ti", 0.2136, 0.7002, 0.9542], ["O", 0.4912, 0.201, 0.2519], ["O", 0.8826, 0.0757, 0.731], ["O", 0.8246, 0.3218, 0.9946], ["O", 0.2162, 0.1633, 0.7493], ["Zr", 0.6375, 0.4949, 0.6244], ["O", 0.3213, 0.6714, 0.1275], ["O", 0.15, 0.8807, 0.4024], ["O", 0.4547, 0.1395, 0.7006], ["O", 0.5264, 0.1105, 0.4831], ["Ti", 0.3205, 0.4549, 0.4841], ["Ti", 0.3046, 0.0937, 0.6486], ["O", 0.2579, 0.945, 0.6254], ["Zr", 0.249, 0.533, 0.2004], ["O", 0.0808, 0.1174, 0.3478], ["O", 0.9702, 0.4691, 0.9004], ["O", 0.108, 0.6169, 0.265], ["Zr", 0.3907, 0.2967, 0.1162], ["Ti", 0.5902, 0.8142, 0.677], ["O", 0.3139, 0.813, 0.9207], ["Ti", 0.8904, 0.1936, 0.6], ["Ti", 0.9255, 0.4488, 0.7461], ["Zr", 0.0019, 0.9459, 0.0293], ["Zr", 0.6233, 0.1087, 0.1557], ["O", 0.7414, 0.1314, 0.5489], ["Ti", 0.1695, 0.576, 0.6862], ["O", 0.4385, 0.3533, 0.4355], ["O", 0.2366, 0.3947, 0.0858], ["Zr", 0.819, 0.1799, 0.8764], ["Zr", 0.8942, 0.2067, 0.1325], ["Ti", 0.1239, 0.4151, 0.9541], ["Ti", 0.1526, 0.8439, 0.5673], ["O", 0.863, 0.9558, 0.4258], ["O", 0.43, 0.4475, 0.1939], ["O", 0.9006, 0.8903, 0.8844], ["O", 0.796, 0.519, 0.6927], ["O", 0.6824, 0.4446, 0.2207], ["O", 0.5452, 0.0194, 0.0142], ["O", 0.3817, 0.8028, 0.3439], ["O", 0.6046, 0.3237, 0.6341], ["O", 0.9726, 0.8246, 0.1953], ["O", 0.0967, 0.7853, 0.0221], ["O", 0.5249, 0.7561, 0.0367], ["O", 0.2083, 0.4592, 0.8278], ["O", 0.3925, 0.3099, 0.8962], ["O", 0.5293, 0.5783, 0.5024], ["Zr", 0.9974, 0.9518, 0.3183], ["O", 0.1195, 0.2664, 0.9219], ["O", 0.3409, 0.5598, 0.3698], ["O", 0.286, 0.1553, 0.0694], ["O", 0.9239, 0.0366, 0.1767], ["O", 0.6421, 0.9864, 0.2823], ["O", 0.2776, 0.1861, 0.5138], ["O", 0.9505, 0.1175, 0.9703], ["O", 0.1348, 0.002, 0.9322], ["O", 0.5459, 0.6616, 0.2861], ["O", 0.6698, 0.5588, 0.9734], ["O", 0.654, 0.1488, 0.7968], ["O", 0.6897, 0.4295, 0.4457], ["O", 0.7538, 0.2099, 0.2652], ["O", 0.2751, 0.2591, 0.2826], ["Ti", 0.1857, 0.1473, 0.206], ["Ti", 0.0249, 0.6782, 0.1409], ["O", 0.8917, 0.6035, 0.1138], ["O", 0.135, 0.5759, 0.043], ["O", 0.5448, 0.2425, 0.0423], ["O", 0.1481, 0.6768, 0.807], ["Ti", 0.5996, 0.1766, 0.6292], ["O", 0.6335, 0.6714, 0.7173], ["Ti", 0.2804, 0.9195, 0.2762], ["Ti", 0.4488, 0.749, 0.1779], ["Zr", 0.1037, 0.2478, 0.456], ["Ti", 0.3775, 0.45, 0.8173], ["O", 0.1856, 0.6896, 0.5736], ["O", 0.3181, 0.4948, 0.649], ["O", 0.384, 0.5804, 0.9111], ["O", 0.4448, 0.7765, 0.6026], ["Ti", 0.2101, 0.1281, 0.9126], ["O", 0.3833, 0.8974, 0.1395], ["O", 0.3656, 0.0369, 0.8822], ["Zr", 0.5011, 0.152, 0.8906], ["Zr", 0.7876, 0.4762, 0.0787], ["O", 0.0389, 0.4955, 0.6491]]}, "run_times": ["r²SCAN and HSE06 on the channel's crystal in our DFT code (8 atoms): 8 s on 16 vCPUs (Intel Xeon).", "melt, quench and vibrations of the glass with PET-MAD, 6 runs (105 atoms): 2,243 to 2,755 s each on 4 vCPUs (AMD EPYC).", "r²SCAN relaxation of the glass in our DFT code, 6 runs (105 atoms): 144 to 437 s each on 16 vCPUs (AMD EPYC, Intel Xeon).", "levels of the glass in our DFT code, once with HSE06 and twice with dielectric-dependent PBE0, 6 runs (105 atoms): 324 to 544 s each on 16 vCPUs (AMD EPYC, Intel Xeon).", "melt and quench of the insulator on the channel with PET-MAD, 10 runs (276 atoms): 504 to 1,427 s each on 16 vCPUs (AMD EPYC, Intel Xeon).", "r²SCAN relaxation of the stack in our DFT code, 10 runs (372 atoms): 204 to 576 s each on 16 vCPUs (Intel Xeon)."]}